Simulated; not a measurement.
{"formula": "BaZnCoF6", "space_group": "C2/c", "property": "magnetic ordering temperature, exchange couplings and magnons", "method": {"name": "r²SCAN+U (U = 2.3 eV on Co) fit to collinear orders' energies, with a classical Monte Carlo", "program": "The DFT code and UppASD 6.0.2", "known_error": "On oxides and fluorides with a U it was mostly too low, and came within a quarter of the measured ordering temperature for 7 of 9 in our first test but only 1 of 11 in a second, where it gave 0.1 to 2 times the measured one, and it was far too high for a ferromagnetic iodide."}, "notes": ["These values belong to the calculated collinear order, which may well not be the real one, and another order would have others.", "The couplings are from the energies of collinear orders, with the relaxed crystal held. 15 runs were made, in cells of up to 36 atoms. The k-meshes have 15 to 30 points.", "The model leaves out anisotropy, which can hold a collinear order against a small gain.", "The Curie–Weiss temperature is much rougher than an ordering temperature, and can have the wrong sign where couplings compete.", "A coupling's neighbours are the number of such pairs that an atom of its first site has, on average.", "With the same couplings, quantum spins S would have mean-field and Curie–Weiss temperatures (S + 1)/S times as large as these classical ones.", "With a U the couplings and magnons may still be too strong. Classical spins order too low, which can hide that in the temperature.", "The remaining notes are on the crystal's structure and ground state.", "The crystal's structure is within 0.1 Å of space group P-31c.", "In our tests on five chlorides and bromides, the gap in r²SCAN with a U was up to 1.5 eV too narrow. We have tested no fluoride, whose gap may be several eV too narrow.", "r²SCAN+U can choose the wrong magnetic order, or give one to a crystal that really has none.", "With a U, an order of the d orbitals can distort a crystal far more than it really does."], "caution": "Some of these results are doubtful; see the notes after them.", "structure": {"cell": {"a": 5.361, "b": 9.357, "c": 11.15, "beta": 90.06}, "sites": [["Ba", "4a", 0, 0, 0], ["Zn", "4e", 0, 0.3345, 0.25], ["Co", "4e", 0, 0.6669, 0.25], ["F", "8f", 0.1158, 0.4994, 0.3541], ["F", "8f", 0.1855, 0.1888, 0.3522], ["F", "8f", 0.1883, 0.1879, 0.852]], "relaxed_in": "r²SCAN+U (U = 2.3 eV on Co)", "starting_structure": "a calculated one from the Alexandria database"}, "values": {"curie_temperature_K": null, "mean_field_temperature_K": null, "curie_weiss_temperature_K": -0.26, "model_keeps_the_order": false, "magnon_bandwidth_meV": null, "mean_spins_with_what_they_induce_μB": {"Co": 3.0}, "chief_couplings": [{"pair": "Co–Co", "distance_Å": 5.36, "neighbours": 2, "J_meV": 0.0}, {"pair": "Co–Co", "distance_Å": 5.39, "neighbours": 4, "J_meV": -0.01}, {"pair": "Co–Co", "distance_Å": 6.38, "neighbours": 6, "J_meV": 0.0}, {"pair": "Co–Co", "distance_Å": 8.34, "neighbours": 2, "J_meV": -0.01}]}, "ground_state": {"method": "r²SCAN+U", "program": "dft", "energy_above_hull_meV_per_atom": 29, "magnetic_order": "ferromagnetic", "kind_of_order_is_decided_in_this_method": false}, "notes_on_the_results": {"notes": ["They are fitted to E = −Σ J e·e over pairs of unit vectors, so a positive J favours parallel spins. There are 6 couplings, out to 8.3 Å, which take in those of longer bonds. The fit has no separate term for one bond within that reach, at 8.35 Å, so its coupling is either missing or taken in by others. The fit misses the energies by 0.00 meV per spin, where those energies span 0.07 meV per spin. One of the orders lies 0.07 meV per spin below the calculated order.", "All of one atom's couplings add up to: Co −0.07 meV.", "Cooled in UppASD, the model ends in another collinear order, 0.07 meV per spin below this order. In that state the Co–Co pairs at 5.39 Å that are parallel in this order have a mean cosine of −1.00, and the Co–Co pairs at 8.34 Å that are parallel in this order have a mean cosine of −1.00.", "In a classical Monte Carlo (UppASD) the cooled state orders at 0.23 K, against 0.32 K in mean field. Since that state isn't the collinear order that was calculated, neither of its temperatures is given as a value.", "The remaining notes are on the crystal's structure and ground state.", "The crystal's relaxation began in space group P-31c with 18 atoms in the primitive cell, and didn't keep that symmetry.", "The magnetic order is undecided, since the lowest states are too close to rank with confidence."]}, "run_times": {"this_property": ["r²SCAN+U single point, 2 runs (18 atoms, 30 k-points, spin-polarised): 23 to 32 s each on 4 vCPUs (AMD EPYC).", "r²SCAN+U single point, 13 runs (36 atoms, spin-polarised): from 15 s to 25 s (both of those: 20 k-points) on 16 vCPUs (AMD EPYC), summing to 4.4 min.", "UppASD, classical Heisenberg Monte Carlo temperature scan with the model's ground state (2 spins and 14 couplings per cell, supercells of some thousands of spins): 37 s on 16 vCPUs (AMD EPYC).", "Together these used 84 vCPU-minutes."]}}